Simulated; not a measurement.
{"formula": "Ti6Zn5Sn", "space_group": "Cmmm", "property": "plasma frequency and Fermi velocity", "method": {"name": "r²SCAN", "program": "The DFT code and BoltzTraP2 26.3.1", "known_error": "In our tests on 28 metals, its plasma frequencies missed the measured ones by 13% in the median and were mostly too high, most of all in the magnets Fe and FeSn, at 1.7 and 2.6 times the measured."}, "notes": ["BoltzTraP2 interpolated the bands from 714 irreducible k-points. The sums over the Fermi surface are at 300 K, without spin–orbit coupling. The plasma frequency is Drude's, unscreened. All electrons are taken to have one mean free path λ, which isn't calculated. Correlations that make electrons heavier are left out.", "These are the figures of the magnetic order that is given, and can change much with that order.", "The remaining notes are on the crystal's structure and ground state.", "r²SCAN can give a metal moments that are too large, or that the real one lacks, and can choose the wrong order."], "structure": {"cell": {"a": 3.985, "b": 11.994, "c": 8.05}, "sites": [["Ti", "4k", 0, 0, 0.2363], ["Ti", "8n", 0, 0.3313, 0.2402], ["Zn", "2b", 0.5, 0, 0], ["Zn", "4i", 0, 0.1671, 0], ["Zn", "4j", 0, 0.1739, 0.5], ["Sn", "2c", 0.5, 0, 0.5]], "relaxed_in": "r²SCAN", "starting_structure": "a calculated one from the Alexandria database"}, "values": {"plasma_frequency_eV": 3.72, "rms_fermi_velocity_1e5_m_per_s": 4.84, "resistivity_times_mean_free_path_1e-16_ohm_m2": 18.2, "lowest_plasma_frequency_eV": 1.48, "highest_plasma_frequency_eV": 4.68, "resistivity_times_mean_free_path_along_best_axis_1e-16_ohm_m2": 11.4, "resistivity_times_mean_free_path_along_worst_axis_1e-16_ohm_m2": 89.8}, "ground_state": {"method": "r²SCAN", "program": "dft", "energy_above_hull_meV_per_atom": 16, "magnetic_order": "antiferromagnetic"}, "notes_on_the_results": {"notes": ["The plasma frequency is 4.68 eV along a, 4.17 along b and 1.48 along c, with a root mean square of 3.72. On their own k-mesh, these sums have 0.36 states per eV and atom at the Fermi level.", "The resistivity times λ is 11.4 × 10⁻¹⁶ Ω m² along a, 15.2 along b and 89.8 along c, with a harmonic mean of 18.2."]}, "run_times": {"this_property": ["r²SCAN single point with band energies, 8 runs (24 atoms, 384 k-points, spin-polarised): from 69 s (bands at 50 k-points) to 3.5 min (bands at 320 k-points) on 16 vCPUs (AMD EPYC), summing to 21 min.", "BoltzTraP2, band interpolation and Boltzmann transport, 4 runs (24 atoms, 28 bands): from 4 s (50 irreducible k-points) to 9 s (714 irreducible k-points) on 4 vCPUs (AMD EPYC), summing to 23 s.", "Together these used 5.6 vCPU-hours."]}}